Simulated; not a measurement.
{"formula": "LaPd2Ag", "space_group": "Pmmn", "property": "orbital make-up of the electronic states", "method": {"name": "r²SCAN, with Löwdin's projections of the states", "program": "our DFT code", "known_error": "In our tests on 61 crystals, our DFT code and VASP agreed within 0.05 eV on a centre and 1 point on a share nine times in ten, but another choice of orbitals often changes a share by 10 to 60% of itself, and typically moves a centre by 0.1 eV, or by 0.3 for an early metal's d and 0.7 for a metal's p."}, "notes": ["Our DFT code projects the states on free atoms' orbitals, made orthogonal by Löwdin's method, and our own script averages over energy, so counts and shares are approximate.", "A shell's centre is the mean energy of the middle 80% of its filled states, over all its element's atoms, and its marks are the means around their 10% and 90% points. Its count includes its share of the bonds, so a formally empty shell has one too.", "Energies are from the Fermi level, and states are counted down to −12 eV, or −17 for La 5d. A shell may have gaps between its marks, so its centre is a mean and needn't be a level. Weight in a distant band can pull a mark far out, and the centre too.", "Densities of states are of both spins, and are converged to about 5%, except beside narrow peaks and in dips. Those at the Fermi level are averaged over about 0.1 eV, so beside a steep edge they take in its tail.", "The rest of the states lies in shells that aren't named, such as most elements' outer s, or in no orbital, as between the atoms. Most metals' empty p shells aren't projected on, so their neighbours' counts and shares take in part of that weight.", "The d shell of La is wide enough to take in part of the neighbours' states, so its weight in the filled states and at the Fermi level can be too high.", "The f shell of La is empty in the free atom, so its count is mixed in from other states, and its weight in the filled states and at the Fermi level depends much on the projection."], "structure": {"origin_choice": 2, "cell": {"a": 4.695, "b": 6.3, "c": 5.556}, "sites": [["La", "2a", 0.25, 0.25, 0.1646], ["Pd", "4e", 0.25, 0.0231, 0.6591], ["Ag", "2b", 0.25, 0.75, 0.2606]], "relaxed_in": "r²SCAN", "starting_structure": "a calculated one from the Alexandria database"}, "values": {"filled_shells": {"La 5d": {"electrons_per_atom": 2.1, "centre_eV": -2.6, "lower_mark_eV": -5.2, "upper_mark_eV": -0.3}, "La 4f": {"electrons_per_atom": 0.2, "centre_eV": -2.56, "lower_mark_eV": -4.8, "upper_mark_eV": -0.5}, "Pd 4d": {"electrons_per_atom": 9.3, "centre_eV": -2.86, "lower_mark_eV": -4.5, "upper_mark_eV": -1.8}, "Ag 4d": {"electrons_per_atom": 9.8, "centre_eV": -5.05, "lower_mark_eV": -5.6, "upper_mark_eV": -3.1}}, "states_at_the_fermi_level_per_eV_per_atom": 0.42, "mean_states_per_eV_per_atom_in_ranges_from_the_fermi_level": {"−1.5 to 0 eV": 0.37, "−0.3 to 0 eV": 0.41, "0 to 0.3 eV": 0.43, "0 to 1.5 eV": 0.59}, "shares_at_the_fermi_level_percent": {"La 5d": 42, "Pd 4d": 16, "Ag 4d": 3, "La 4f": 3, "the rest": 36}, "states_at_the_fermi_level_per_eV_per_atom_of_its_element": {"La 5d": 0.72, "La 4f": 0.047, "Pd 4d": 0.13, "Ag 4d": 0.057}}, "ground_state": {"method": "r²SCAN", "program": "our DFT code", "energy_above_hull_meV_per_atom": 64, "magnetic_order": "none"}, "notes_on_the_results": {"notes": ["Within 1.5 eV of the Fermi level the density of states, per eV and atom and averaged over about 0.1 eV, is highest (0.77) at +1.25 eV. Within 1.5 eV of the Fermi level it is lowest (0.25) at −1.30 eV."]}, "run_times": {"this_property": ["Our DFT code, r²SCAN single point with density of states (8 atoms, 336 k-points, 1,848-point k-mesh for the density of states): 29 s on 16 vCPUs (AMD EPYC)."]}}